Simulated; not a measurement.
{"fragment": "H", "formula": "H", "covered_by": "Si*, 12 in the cell, or 9.7 a nm²", "face": "tetragonal MoSi₂(112)", "about": "Part of a network of reactions for the thermal atomic layer deposition of MoSi2 on itself. The slab was cut from the crystal at rev-vdW-DF2's lattice (a = 3.215, c = 7.867 Å), and is 8.3 Å thick, with its lowest 57% of atoms held and Si outermost. In rev-vdW-DF2 it had the lowest surface energy of 19 endings of 9 low-index faces that aren't polar, each in its smallest cell, at chemical potentials midway between those of the film's equilibria with its two neighbouring solids. In rev-vdW-DF2's tests of this slab with Cl, CO and an adatom, a finer k-mesh than the energies' moved an energy of adsorption by up to 0.02 eV (1.8%), a wider cell (where the site was the same) by 0.03 eV (2.3%), and more held layers by 0.09 eV (7.4%), where the percentages are of those energies' mean size. Its outer atoms shift off their symmetric places, in patterns that lie within 0.02 eV a cell of one another. The film is taken to be this form of the crystal, though it may grow in another, or be amorphous.", "method": "Plane-wave PAW DFT in our DFT code. rev-vdW-DF2 made the structures and vibrations, from starts that learned potentials proposed, and r²SCAN+rVV10, optB88-vdW and RPBE are single points on those structures. optB88-vdW is close kin to rev-vdW-DF2, so their agreement shows little. RPBE has no dispersion, so it binds large fragments too weakly, to the slab and to each other. A star marks what is adsorbed. Energies are electronic, with no zero-point energy unless they say so. PET-MAD ran with D3 dispersion. The slab is Mo24Si60, with its lowest 48 atoms held, in a cell of 1.24 nm² by 25 Å, with a dipole correction. Its k-mesh is 2×2 shifted for structures and 3×3 for energies, which are extrapolated from a Gaussian smearing of 0.2 eV. Each energy had a search for lower electronic states. rev-vdW-DF2's also tested for a magnet, and the other methods have spin only where it found one. In a bond or a structure the slab's atoms are marked (s) and the layer's (l), and z is from the slab's highest atom under the layer alone. Atoms count as bonded within 1.22 times the sum of their covalent radii plus 0.1 Å, and hollows of different stacking aren't told apart. Wavenumbers are with the slab held still, so by the reduced mass the stretch of a bond to one of its atoms is too low, by up to about half where that atom is much the lighter. The layer is held still too, so the stretch of a heavy atom's bond to one of its light atoms can be several times too low. The layer serves as the surface. Its atoms stay near their places in the lowest arrangement found in which all touch the slab, and none of the slab's moves by over about 1.8 Å. Each energy is taken against that layer alone. Whatever the equation names is added to the whole layer. Whether such a layer would form, or last at a process's temperature, isn't tested here.", "the_layer_alone_in_rev-vdW-DF2": {"copies_by_their_bonds": {"Si to 1 Mo and 2 Si": 4, "Si to 1 Mo and 5 Si": 3, "Si to 1 Mo and 4 Si": 2, "Si to 1 Mo and 1 Si": 1, "Si to 1 Mo and 3 Si": 1, "Si to 1 Si": 1}, "contacts_of_bonding_length_between_copies": {"Si–Si": 10}, "it_rebuilds_the_face": "It moves atoms of the slab by up to about 1.4 Å."}, "known_errors": ["Against 9 binding energies of H, O and small molecules on Ru, Rh and Ir, derived from measurements, the mean absolute error was 0.33 eV (29% of the mean size) in rev-vdW-DF2, 0.49 (43%) in r²SCAN+rVV10, 0.33 (29%) in optB88-vdW and 0.29 (25%) in RPBE. In rev-vdW-DF2, all of them were too strong. RPBE's error is mostly that of NH₃ and two alkanes, which it binds too weakly or not at all. In rev-vdW-DF2, 7 differences between them of over 0.2 eV (0.61 on average) were 25% off, and 100% had the right sign. So rev-vdW-DF2 missed our pass mark (0.2 eV and 25%, with differences under 50% off and 85% right in sign). Trends between faces are barely tested. No measured case had a halogen, a precursor or a large ligand, or was on Mo or a compound.", "That check is of clean faces. Among spectators only two values were checked, water's binding among O on Ru and CO's barrier to burning among O on Rh (with 0.44 of a layer, against the measured 0.5), and the mean absolute error was 0.18 eV (20% of the mean size) in rev-vdW-DF2, 0.33 (37%) in r²SCAN+rVV10, 0.18 (21%) in optB88-vdW and 0.27 (30%) in RPBE. These are too few for a pass.", "A lower arrangement may exist. A fragment that is no step's reactant has seldom had such a start.", "Of 161 random states and tops on covered faces, a search twice as long from another seed found one lower by over 0.1 eV for 29 (18%), by 1.12 eV at most, and only a higher one for 25. It found one for 1 of the 2 that had none.", "In 14 random cases with no spin in the narrower cells, VASP's r²SCAN+rVV10 gave the saddles' heights over their two ends within 0.008 eV of this program's on average (1.0% of their mean size), and 0.04 eV at worst."], "search": "The learned potential PET-MAD relaxed 32 starts. Another learned potential relaxed the lowest again, with more starts. DFT relaxed 3 of the proposed structures.", "reaction": "0.5 H2(g) → H*", "its_energy_eV": {"covered": {"rev-vdW-DF2": -0.49, "r²SCAN+rVV10": -0.46, "optB88-vdW": -0.57, "RPBE": -0.41, "range": "0.16 eV, 33% of their mean size (0.11 eV without RPBE)", "signs": "agree"}, "clean": {"rev-vdW-DF2": -0.52, "r²SCAN+rVV10": -0.62, "optB88-vdW": -0.54, "RPBE": -0.47}}, "rise_from_the_clean_face_eV": {"rev-vdW-DF2": 0.03, "r²SCAN+rVV10": 0.16, "optB88-vdW": -0.03, "RPBE": 0.06, "range": "0.19 eV, of values near zero (0.19 eV without RPBE)", "signs": "too near zero to tell"}, "in_rev-vdW-DF2": {"bonded": "H to 1 Si", "bonded_on_the_clean_face": "H to 1 Si", "bonds_to_the_slab_Å": {"H1–Si(l)": [1.5]}, "bader_charge_e": -0.62, "work_function_eV": {"the_layer_alone": 4.51, "with_it": 4.54}, "wavenumbers_cm-1": "515 561 2037", "structure_Å": "H1 0.00 0.00 2.59; Si(l) 0.29 -0.61 1.24"}, "notes_on_the_results": {"doubts": ["H* moves an atom of the slab or the layer by 0.85 Å, so it doesn't simply lie on the face as that was cut."]}, "run_times": ["a search for a fragment's layers with the learned potential PET-MAD (113 atoms): 2,237 s on 16 vCPUs (AMD EPYC).", "anneals by molecular dynamics, and relaxations with a learned potential, and not DFT (96 atoms): 104 s on one shared H100.", "relaxations with a learned potential, and not DFT, 2 runs (96 to 97 atoms): 2 to 5 s each on one shared H100.", "rev-vdW-DF2 relaxation of a slab in our DFT code, 8 runs (96 to 97 atoms): 75 to 278 s each on 16 vCPUs (AMD EPYC, Intel Xeon).", "rev-vdW-DF2 single point on a slab in our DFT code, with a search for lower electronic states, 3 runs (96 to 97 atoms): 19 to 382 s each on 16 vCPUs (AMD EPYC, Intel Xeon).", "a search for a fragment's poses with the learned potential PET-MAD (97 atoms): 119 s on 16 vCPUs (AMD EPYC).", "r²SCAN+rVV10 single point on a slab in our DFT code, with a search for lower electronic states, 2 runs (96 to 97 atoms): 127 to 278 s each on 16 vCPUs (AMD EPYC, Intel Xeon).", "optB88-vdW single point on a slab in our DFT code, with a search for lower electronic states, 2 runs (96 to 97 atoms): 31 to 74 s each on 16 vCPUs (AMD EPYC, Intel Xeon).", "RPBE single point on a slab in our DFT code, with a search for lower electronic states, 2 runs (96 to 97 atoms): 21 to 26 s each on 16 vCPUs (AMD EPYC).", "rev-vdW-DF2 force constants of an adsorbate by finite differences in our DFT code (97 atoms): 79 s on 16 vCPUs (AMD EPYC)."]}